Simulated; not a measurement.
{"formula": "La2RhZn3Ge4", "space_group": "P-4m2", "property": "orbital make-up of the electronic states", "method": {"name": "r²SCAN, with Löwdin's projections of the states", "program": "our DFT code", "known_error": "In our tests on 61 crystals, our DFT code and VASP agreed within 0.05 eV on a centre and 1 point on a share nine times in ten, but another choice of orbitals often changes a share by 10 to 60% of itself, and typically moves a centre by 0.1 eV, or by 0.3 for an early metal's d and 0.7 for a metal's p."}, "notes": ["Our DFT code projects the states on free atoms' orbitals, made orthogonal by Löwdin's method, and our own script averages over energy, so counts and shares are approximate.", "A shell's centre is the mean energy of the middle 80% of its filled states, over all its element's atoms, and its marks are the means around their 10% and 90% points. Its count includes its share of the bonds, so a formally empty shell has one too.", "In our tests against measurement (in arXiv:1505.05245 and arXiv:2007.11150), r²SCAN put the d states of Zn and Cd 1.6 to 3.2 eV too high.", "Energies are from the Fermi level, and states are counted down to −12 eV, or −17 for La 5d, Zn 3d, Ge 4s and Ge 4p. A shell may have gaps between its marks, so its centre is a mean and needn't be a level. Weight in a distant band can pull a mark far out, and the centre too.", "Densities of states are of both spins, and are converged to about 5%, except beside narrow peaks and in dips. Those at the Fermi level are averaged over about 0.1 eV, so beside a steep edge they take in its tail.", "The rest of the states lies in shells that aren't named, such as most elements' outer s, or in no orbital, as between the atoms. Most metals' empty p shells aren't projected on, so their neighbours' counts and shares take in part of that weight.", "The d shell of La is wide enough to take in part of the neighbours' states, so its weight in the filled states and at the Fermi level can be too high.", "The f shell of La is empty in the free atom, so its count is mixed in from other states, and its weight in the filled states and at the Fermi level depends much on the projection."], "values": {"filled_shells": {"La 5d": {"electrons_per_atom": 2.3, "centre_eV": -2.76, "lower_mark_eV": -8.4, "upper_mark_eV": -0.4}, "La 4f": {"electrons_per_atom": 0.2, "centre_eV": -1.73, "lower_mark_eV": -5.5, "upper_mark_eV": -0.2}, "Rh 4d": {"electrons_per_atom": 8.5, "centre_eV": -2.28, "lower_mark_eV": -4.0, "upper_mark_eV": -0.6}, "Zn 3d": {"electrons_per_atom": 9.9, "centre_eV": -7.92, "lower_mark_eV": -8.3, "upper_mark_eV": -7.5}, "Ge 4s": {"electrons_per_atom": 1.5, "centre_eV": -8.83, "lower_mark_eV": -10.9, "upper_mark_eV": -3.6}, "Ge 4p": {"electrons_per_atom": 3.2, "centre_eV": -3.24, "lower_mark_eV": -6.9, "upper_mark_eV": -0.9}}, "states_at_the_fermi_level_per_eV_per_atom": 0.45, "mean_states_per_eV_per_atom_in_ranges_from_the_fermi_level": {"−1.5 to 0 eV": 0.49, "−0.3 to 0 eV": 0.42, "0 to 0.3 eV": 0.33, "0 to 1.5 eV": 0.4}, "shares_at_the_fermi_level_percent": {"Ge 4p": 33, "La 5d": 28, "Rh 4d": 18, "La 4f": 6, "Ge 4s": 4, "Zn 3d": 1, "the rest": 9}, "states_at_the_fermi_level_per_eV_per_atom_of_its_element": {"La 5d": 0.62, "La 4f": 0.13, "Rh 4d": 0.82, "Zn 3d": 0.016, "Ge 4s": 0.047, "Ge 4p": 0.37}}, "structure": {"cell": {"a": 4.349, "c": 10.25}, "sites": [["La", "2g", 0, 0.5, 0.2462], ["Rh", "1a", 0, 0, 0], ["Zn", "1b", 0.5, 0.5, 0], ["Zn", "2g", 0, 0.5, 0.6328], ["Ge", "1c", 0.5, 0.5, 0.5], ["Ge", "1d", 0, 0, 0.5], ["Ge", "2g", 0, 0.5, 0.8746]], "relaxed_in": "r²SCAN", "starting_structure": "a calculated one from the Alexandria database"}, "ground_state": {"method": "r²SCAN", "program": "our DFT code", "energy_above_hull_meV_per_atom": 68, "magnetic_order": "none"}, "notes_on_the_results": {"notes": ["Within 1.5 eV of the Fermi level the density of states, per eV and atom and averaged over about 0.1 eV, is highest (0.84) at the upper end of that range. Within 1.5 eV of the Fermi level it is lowest (0.23) at +0.60 eV."]}, "run_times": {"this_property": ["Our DFT code, r²SCAN single point with density of states (10 atoms, 256 k-points, 1,575-point k-mesh for the density of states): 31 s on 16 vCPUs (AMD EPYC)."]}}